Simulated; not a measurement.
{"material": "A free film of polar orthorhombic (Pca2₁) HfO2 with (111) faces, 6 layers of cations thick, in a 1×2 cell, at its crystal's own lattice, with 2 × (OH⁻ added on the polarisation's positive face and H⁺ added on its negative one) in the cell, doped with 1 × (1 Si for Hf) in the cell", "series": ["A free film of HfO2, 6 layers of cations thick, with 8 in each, at its crystal's own lattice, doped with 1 × (1 Si for Hf) in the cell. What changes is the phase and its face.", "A free film of a compound in the phase polar orthorhombic (Pca2₁) with (111) faces, 6 layers of cations thick, in a 1×2 cell, at its crystal's own lattice, with 2 × (OH⁻ added on the polarisation's positive face and H⁺ added on its negative one) in the cell, doped with 1 × (1 Si for the host's cation) in the cell. What changes is the compound.", "A free film of polar orthorhombic (Pca2₁) HfO2 with (111) faces, 6 layers of cations thick, in a 1×2 cell, at its crystal's own lattice, with 2 × (OH⁻ added on the polarisation's positive face and H⁺ added on its negative one) in the cell, doped with 1 × (a dopant's neutral group) in the cell. What changes is the dopant."], "method": "Plane-wave PAW DFT in VASP 6.6.1, with static nuclei and a 600 eV cutoff, on a neutral periodic film of Hf47SiO98H4 with 14 Å of vacuum and a dipole correction. It was cut from the crystal's r²SCAN+rVV10 structure (indexed on a cell of 5.225, 5.015 and 5.038 Å at 90.0°, 90.0° and 90.0°), with a face of 7.108 × 14.484 Å at 60.8°. Energies are on a 1×1 k-mesh that is shifted off Γ. Levels are on a 2×1 one with Γ, which can miss a band's edge, and so are HSE06's energies, as differences from r²SCAN+rVV10's. One-shot HSE06 is HSE06's energy and levels on r²SCAN+rVV10's orbitals, without self-consistency. There is no vibrational energy, substrate or electrode. The cell has 48 cation sites, 8 in each layer, so the dopants aren't dilute. At each depth the learned potential PET-MAD, with an electrostatic term of ours, searched their sites and surroundings, from the undoped film's r²SCAN+rVV10 structure. The dopants stay in the named layers of cations, or for an anion beside them, and anything that only balances their charge may lie about a layer further. The middle is only 2 layers under a face's, so it isn't the bulk. It is both central layers, which dopants may share, so the sign of the vacuum's step there can depend on which the search took. The faces' water and hydroxyls start as in the undoped film. Their protons may move, and their O may be replaced or taken, but they weren't otherwise searched again. A vacancy is the undoped film's site that ends empty, so one at an adsorbed water's or hydroxyl's place means that this has filled the vacancy in the lattice. r²SCAN+rVV10 relaxed the lowest few, with every atom free and steps from PET-MAD, and the other functionals' values are single points on the lowest that keeps the phase, or failing that the lowest. For the solution energy the undoped film takes up 1 cation of α-cristobalite and gives off 1 cation of monoclinic HfO2. By our own mark, a doped film keeps its phase if the bonds of the half of its cations that lie furthest from the dopants are, as vectors, within 0.16 Å of the undoped film's on average.", "known_errors": ["r²SCAN+rVV10's segregation energies, against 4 estimated from annealed surfaces (Y in ZrO2 and Al2O3, Ca in MgO and Mg in Al2O3): 143% off on average (our mark is 50%), and 3 are too large in size; 4 of 4 have the right sign. This missed our marks. Their trends across dopants, and the solution energies, are unchecked.", "The crystals' ionisation energies in HSE06, one-shot or self-consistent, against 9 from photoemission on oxides and GaN: 7% off on average (our mark is 10%), and 3 are too large in size; the changes between them are 71% off (mark 50%), and 24 of 27 go the right way. This missed our marks.", "A search with twice the effort, from another seed, found a lower form, by over 0.05 eV a cell, in 3 of 35 of the dopants' depths that keep their phase. The largest gain was 1.05 eV a cell, or 70% of their mean solution energy.", "With hydrogen on the faces, the levels depend on which of several nearly tied arrangements is lowest. In 33 of our first 94 watered films with several forms, those within 0.1 eV of each other differed by over 0.5 eV in the vacuum's step, and by up to 1.9 eV, or 30% of an ionisation energy.", "In PBEsol, Quantum ESPRESSO's energies for each area differ from VASP's by 1.1% on average, in 82 of our bare films.", "On average over the 348 of our bare HfO2 films that had both, one-shot HSE06 differs from self-consistent HSE06 by 0.3% in the energy for each area, +0.05 eV (+0.6%) in the ionisation energy and +0.13 eV (+2.5%) in the gap.", "Another code, our DFT code, with its own PAW files, puts the polar, antipolar and tetragonal crystals' r²SCAN+rVV10 energies over the monoclinic's within 2.1 meV per cation of VASP's, and within 3.5%.", "A dopant's own empty level may be further off. One-shot gaps are wider than self-consistent ones by 10% in TiO2, 32% in CeO2, and within 5% of them in our other compounds that had both.", "A doped film often has several nearly tied forms, and which is lowest can change the vacuum's step by 1 eV, or as much as its whole size."], "thickness_at_the_crystal's_density_nm": 1.76, "the_polarisation's_positive_face": "bottom", "segregation_energy_eV_per_Si": {"about": "The film's energy with the dopants there, over that with them in its middle.", "in the top layer": {"r²SCAN+rVV10": -1.386, "r²SCAN": -1.458, "PBEsol": -1.18, "LDA": -1.045, "one-shot HSE06": -1.458, "methods_agree_on_the_sign": "yes"}, "in the bottom layer": {"r²SCAN+rVV10": -1.651, "r²SCAN": -1.686, "PBEsol": -1.57, "LDA": -1.663, "one-shot HSE06": -1.819, "methods_agree_on_the_sign": "yes"}}, "about_the_edges": "Against the vacuum beside each face. The film's own edges are its last filled and first empty levels, wherever in the film they lie.", "the_undoped_film's_own_edges_eV": {"r²SCAN+rVV10": {"top": {"ionisation_energy": 6.14, "electron_affinity": 1.58}, "bottom": {"ionisation_energy": 6.51, "electron_affinity": 1.95}, "gap": 4.56}, "one-shot HSE06": {"top": {"ionisation_energy": 6.89, "electron_affinity": 1.14}, "bottom": {"ionisation_energy": 7.26, "electron_affinity": 1.51}, "gap": 5.75}}, "about_the_sites": "Coordinations are Hoppe's effective ones, with their weighted bond lengths, and charges are Bader's.", "with_the_dopants": {"in the top layer": {"search": "PET-MAD relaxed 428 starts, of which 0 left the phase, and r²SCAN+rVV10 relaxed 5. Of PET-MAD's starts, 1 came from the forms that like dopants or hosts take. The others ended +0.05, +0.08, +0.22 and +0.34 eV from this one.", "r²SCAN+rVV10_change_in_the_bonds_far_from_them_A": 0.0, "that_change_in_each_layer_from_the_top_A": [0.29, 0.1, 0.02, 0.01, 0.0, 0.0], "solution_energy_eV_per_Si": {"r²SCAN+rVV10": 0.767, "r²SCAN": 0.845, "PBEsol": 0.796, "LDA": 0.785, "one-shot HSE06": 0.987, "methods_agree_on_the_sign": "yes"}, "change_from_the_undoped_film_in_the_top's_vacuum_over_the_bottom's_eV": {"r²SCAN+rVV10": 0.3, "r²SCAN": 0.3, "PBEsol": 0.28, "LDA": 0.28}, "the_film's_own_edges_eV": {"r²SCAN+rVV10": {"top": {"ionisation_energy": 6.36, "electron_affinity": 1.88}, "bottom": {"ionisation_energy": 6.43, "electron_affinity": 1.95}, "gap": 4.47}, "one-shot HSE06": {"top": {"ionisation_energy": 7.13, "electron_affinity": 1.45}, "bottom": {"ionisation_energy": 7.2, "electron_affinity": 1.51}, "gap": 5.68}}, "r²SCAN+rVV10_sites": [{"what": "Si", "depth_under_the_top_layer_A": 0.55, "coordination": 4.0, "bond_A": 1.652, "bader_charge_e": 3.19}]}, "in the middle": {"search": "PET-MAD relaxed 201 starts, of which 0 left the phase, and r²SCAN+rVV10 relaxed 4. Of PET-MAD's starts, 3 came from the forms that like dopants or hosts take. DFT was given 1 of its starts since a like film or a separate search had ended in that form. The others ended +0.03, +0.17 and +0.30 eV from this one.", "r²SCAN+rVV10_change_in_the_bonds_far_from_them_A": 0.05, "that_change_in_each_layer_from_the_top_A": [0.01, 0.02, 0.06, 0.16, 0.11, 0.15], "solution_energy_eV_per_Si": {"r²SCAN+rVV10": 2.153, "r²SCAN": 2.303, "PBEsol": 1.976, "LDA": 1.831, "one-shot HSE06": 2.446, "methods_agree_on_the_sign": "yes"}, "change_from_the_undoped_film_in_the_top's_vacuum_over_the_bottom's_eV": {"r²SCAN+rVV10": 0.51, "r²SCAN": 0.51, "PBEsol": 0.47, "LDA": 0.46}, "the_film's_own_edges_eV": {"r²SCAN+rVV10": {"top": {"ionisation_energy": 6.31, "electron_affinity": 1.86}, "bottom": {"ionisation_energy": 6.17, "electron_affinity": 1.72}, "gap": 4.45}, "one-shot HSE06": {"top": {"ionisation_energy": 7.06, "electron_affinity": 1.48}, "bottom": {"ionisation_energy": 6.92, "electron_affinity": 1.34}, "gap": 5.58}}, "r²SCAN+rVV10_sites": [{"what": "Si", "depth_under_the_top_layer_A": 8.76, "coordination": 4.4, "bond_A": 1.744, "bader_charge_e": 3.18}]}, "in the bottom layer": {"search": "PET-MAD relaxed 474 starts, of which 0 left the phase, and r²SCAN+rVV10 relaxed 3. Of PET-MAD's starts, 3 came from the forms that like dopants or hosts take. The others ended +0.09 and +0.22 eV from this one.", "r²SCAN+rVV10_change_in_the_bonds_far_from_them_A": 0.01, "that_change_in_each_layer_from_the_top_A": [0.0, 0.0, 0.02, 0.04, 0.15, 0.49], "solution_energy_eV_per_Si": {"r²SCAN+rVV10": 0.502, "r²SCAN": 0.617, "PBEsol": 0.406, "LDA": 0.168, "one-shot HSE06": 0.626, "methods_agree_on_the_sign": "yes"}, "change_from_the_undoped_film_in_the_top's_vacuum_over_the_bottom's_eV": {"r²SCAN+rVV10": -0.2, "r²SCAN": -0.21, "PBEsol": -0.19, "LDA": -0.2}, "the_film's_own_edges_eV": {"r²SCAN+rVV10": {"top": {"ionisation_energy": 6.3, "electron_affinity": 1.91}, "bottom": {"ionisation_energy": 6.88, "electron_affinity": 2.49}, "gap": 4.39}, "one-shot HSE06": {"top": {"ionisation_energy": 7.05, "electron_affinity": 1.44}, "bottom": {"ionisation_energy": 7.63, "electron_affinity": 2.01}, "gap": 5.61}}, "r²SCAN+rVV10_sites": [{"what": "Si", "depth_under_the_top_layer_A": 14.56, "coordination": 3.9, "bond_A": 1.638, "bader_charge_e": 3.2}]}}, "r²SCAN+rVV10_structure_with_the_dopants_in_the_bottom_layer": {"cell_A": [[7.108, 0.0, 0.0], [7.075, 12.638, 0.0], [0.0, 0.0, 32.9]], "fractional_positions": {"H": "0.6353 0.8066 0.7867; 0.6352 0.3066 0.7867; 0.9559 0.2849 0.2211; 0.3764 0.9256 0.2133", "O": "0.5881 0.7836 0.7634; 0.5879 0.2837 0.7634; 0.0788 0.6365 0.7525; 0.0782 0.1370 0.7525; 0.6524 0.5839 0.7457; 0.6520 0.0841 0.7457; 0.1340 0.3220 0.7442; 0.1341 0.8219 0.7441; 0.4848 0.9734 0.7316; 0.4851 0.4734 0.7316; 0.0117 0.9970 0.7071; 0.0119 0.4969 0.7070; 0.4744 0.7446 0.6970; 0.4740 0.2447 0.6970; 0.8489 0.7892 0.6958; 0.8483 0.2893 0.6957; 0.2731 0.6289 0.6721; 0.2720 0.1291 0.6721; 0.7392 0.9792 0.6626; 0.7401 0.4788 0.6625; 0.3314 0.9255 0.6594; 0.3317 0.4254 0.6594; 0.8154 0.6506 0.6554; 0.8147 0.1509 0.6554; 0.1445 0.3230 0.6404; 0.1447 0.8229 0.6404; 0.6723 0.8357 0.6180; 0.6721 0.3357 0.6176; 0.1377 0.5834 0.6084; 0.1365 0.0841 0.6082; 0.5161 0.1300 0.6059; 0.5183 0.6291 0.6058; 0.9248 0.9711 0.5824; 0.9271 0.4706 0.5819; 0.3931 0.8251 0.5745; 0.3922 0.3256 0.5744; 0.9936 0.7663 0.5710; 0.9925 0.2673 0.5706; 0.4742 0.9938 0.5656; 0.4760 0.4929 0.5655; 0.8044 0.6644 0.5516; 0.8034 0.1649 0.5515; 0.3349 0.6765 0.5286; 0.3324 0.1785 0.5282; 0.7961 0.9241 0.5190; 0.7966 0.4228 0.5179; 0.1707 0.9737 0.5172; 0.1723 0.4735 0.5159; 0.5859 0.8117 0.4938; 0.5778 0.3109 0.4932; 0.0504 0.6697 0.4859; 0.0466 0.1706 0.4853; 0.6530 0.1086 0.4816; 0.6593 0.6063 0.4814; 0.1348 0.8353 0.4767; 0.1356 0.3359 0.4755; 0.4614 0.0078 0.4640; 0.4652 0.5061 0.4621; 0.9926 0.0214 0.4398; 0.9972 0.5214 0.4381; 0.4599 0.7630 0.4311; 0.8152 0.3187 0.4275; 0.8234 0.8179 0.4271; 0.4551 0.2644 0.4266; 0.2332 0.6530 0.4056; 0.2342 0.1506 0.4052; 0.7023 0.0155 0.3983; 0.7061 0.5163 0.3959; 0.3222 0.9481 0.3943; 0.3214 0.4489 0.3915; 0.7980 0.6778 0.3858; 0.7882 0.1809 0.3852; 0.1020 0.3529 0.3802; 0.1241 0.8517 0.3769; 0.6544 0.8614 0.3485; 0.6502 0.3730 0.3466; 0.4537 0.6693 0.3431; 0.1205 0.0962 0.3397; 0.4596 0.1628 0.3385; 0.1246 0.6094 0.3380; 0.8781 0.9922 0.3206; 0.2266 0.3992 0.3165; 0.8457 0.5400 0.3141; 0.0028 0.2740 0.3091; 0.3954 0.8261 0.3062; 0.9874 0.7936 0.3050; 0.4596 0.0177 0.3000; 0.6328 0.2460 0.2945; 0.4784 0.5311 0.2924; 0.7842 0.7059 0.2686; 0.9869 0.0533 0.2595; 0.8955 0.4227 0.2550; 0.1354 0.5158 0.2526; 0.2846 0.7176 0.2519; 0.7952 0.9349 0.2489; 0.3654 0.1600 0.2489; 0.3876 0.8956 0.2398; 0.8903 0.2508 0.2364", "Hf": "0.3229 0.6521 0.7298; 0.3225 0.1522 0.7297; 0.3277 0.8892 0.7226; 0.3277 0.3892 0.7226; 0.8148 0.6621 0.7223; 0.8144 0.1623 0.7222; 0.8130 0.9277 0.7209; 0.8134 0.4275 0.7209; 0.0066 0.9916 0.6389; 0.0070 0.4912 0.6387; 0.9913 0.7358 0.6376; 0.9906 0.2362 0.6374; 0.4862 0.7608 0.6337; 0.4857 0.2614 0.6336; 0.4711 0.0072 0.6298; 0.4724 0.5067 0.6297; 0.6677 0.8312 0.5506; 0.6666 0.3313 0.5498; 0.6540 0.0764 0.5468; 0.6569 0.5749 0.5464; 0.1434 0.6039 0.5444; 0.1416 0.1066 0.5440; 0.1320 0.8479 0.5415; 0.1329 0.3488 0.5405; 0.3284 0.6719 0.4616; 0.3267 0.1745 0.4606; 0.3149 0.9184 0.4596; 0.3186 0.4155 0.4562; 0.8032 0.9469 0.4558; 0.8071 0.4465 0.4540; 0.7969 0.6893 0.4516; 0.7855 0.1921 0.4510; 0.9841 0.0175 0.3737; 0.9956 0.5115 0.3713; 0.9775 0.2552 0.3703; 0.4661 0.7935 0.3702; 0.9803 0.7620 0.3690; 0.4531 0.0321 0.3635; 0.4539 0.5332 0.3626; 0.4530 0.2947 0.3588; 0.5583 0.6620 0.2858; 0.7130 0.3628 0.2831; 0.6525 0.8663 0.2820; 0.6362 0.1076 0.2808; 0.1335 0.6407 0.2778; 0.1434 0.1356 0.2766; 0.0916 0.8971 0.2723", "Si": "0.0411 0.4573 0.2814"}}, "run_times": ["a crystal's r²SCAN+rVV10 relaxation in VASP, with steps from PET-MAD, 2 runs (12 atoms): 430 to 447 s each on 8 vCPUs (AMD EPYC).", "a search of the faces with the learned potential PET-MAD, 4 runs (72 to 150 atoms): 297 to 1,455 s each on 16 vCPUs (AMD EPYC, Intel Xeon).", "a film's r²SCAN+rVV10 relaxation in VASP, with steps from PET-MAD, 20 runs (150 atoms): 888 to 2,963 s each on 32 vCPUs (AMD EPYC, Intel Xeon).", "a search of the dopants' sites with the learned potential PET-MAD, 10 runs (150 atoms): 285 to 1,005 s each on 32 vCPUs (AMD EPYC, Intel Xeon).", "a search of the dopants' sites with the learned potential PET-MAD, 7 runs (150 atoms): 26 to 50 s each on 8 vCPUs (AMD EPYC, Intel Xeon).", "a film's single points in VASP, in r²SCAN+rVV10, r²SCAN, PBEsol and the LDA, with Bader's charges by critic2, 4 runs (150 atoms): 2,817 to 6,748 s each on 32 vCPUs (AMD EPYC, Intel Xeon).", "a film's one-shot HSE06 single point in VASP, after one in r²SCAN+rVV10, 4 runs (150 atoms): 3,317 to 4,852 s each on 32 vCPUs (AMD EPYC).", "a crystal's single points in VASP, in r²SCAN+rVV10, r²SCAN, PBEsol and the LDA, with Bader's charges by critic2, 2 runs (12 to 24 atoms): 203 to 483 s each on 8 vCPUs (AMD EPYC).", "a crystal's one-shot HSE06 single point in VASP, after one in r²SCAN+rVV10 (24 atoms): 348 s on 16 vCPUs (AMD EPYC).", "a crystal's one-shot HSE06 single point in VASP, after one in r²SCAN+rVV10, 2 runs (12 atoms): 104 to 135 s each on 8 vCPUs (AMD EPYC).", "a crystal's r²SCAN+rVV10 relaxation in VASP, with steps from PET-MAD (12 atoms): 473 s on 16 vCPUs (AMD EPYC).", "a crystal's single points in VASP, in r²SCAN+rVV10, r²SCAN, PBEsol and the LDA, with Bader's charges by critic2 (12 atoms): 176 s on 16 vCPUs (AMD EPYC)."]}